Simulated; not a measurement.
{"formula": "C10H14O3Se", "space_group": "P-1", "property": "refractive index and optical absorption", "method": {"name": "r²SCAN+rVV10 by independent particles, moved to HSE06's gap, without excitons, local fields, phonons or spin–orbit coupling", "program": "dft", "known_error": "In our tests on three crystals of molecules or rare-gas atoms the refractive index was 6 to 9% too high, partly because their relaxed cells are denser than the measured ones."}, "notes": ["Local fields, which are strong in a molecule or a molecular ion, would lower the index most along its bonds, and can halve the birefringence, though they hardly changed a carbonate's.", "The onsets rest on HSE06's gap, which is too narrow in such crystals, and leave out excitons, which lower a real edge and so take back much of that error, or reverse it. In our two tests, that gap lay 0.3 and 0.4 eV above the measured edge of absorption.", "Coordinates of k are in the reciprocal axes of the conventional cell.", "The remaining notes are on the crystal's structure and ground state.", "In a crystal of molecules, the gap in r²SCAN+rVV10 was typically 35 to 45% narrower than by G₀W₀ in our tests."], "structure": {"cell": {"a": 6.284, "b": 9.212, "c": 9.309, "alpha": 72.94, "beta": 73.75, "gamma": 81.59}, "sites": [["C", "2i", 0.0141, 0.2186, 0.4368], ["C", "2i", 0.0888, 0.1781, 0.1988], ["C", "2i", 0.1012, 0.53, 0.7009], ["C", "2i", 0.1484, 0.443, 0.2787], ["C", "2i", 0.1563, 0.7669, 0.7708], ["C", "2i", 0.1756, 0.6927, 0.6393], ["C", "2i", 0.273, 0.5763, 0.2614], ["C", "2i", 0.303, 0.8998, 0.7178], ["C", "2i", 0.3047, 0.9708, 0.844], ["C", "2i", 0.4175, 0.1172, 0.7903], ["H", "2i", 0.0303, 0.8434, 0.4412], ["H", "2i", 0.1423, 0.095, 0.131], ["H", "2i", 0.1466, 0.4676, 0.8084], ["H", "2i", 0.1666, 0.4659, 0.6136], ["H", "2i", 0.1966, 0.685, 0.8726], ["H", "2i", 0.2005, 0.6226, 0.3613], ["H", "2i", 0.2609, 0.9881, 0.6197], ["H", "2i", 0.259, 0.6651, 0.1563], ["H", "2i", 0.3393, 0.7017, 0.558], ["H", "2i", 0.3065, 0.2084, 0.7388], ["H", "2i", 0.4484, 0.5429, 0.2559], ["H", "2i", 0.4304, 0.8897, 0.3005], ["H", "2i", 0.4554, 0.1443, 0.8863], ["H", "2i", 0.4766, 0.8605, 0.6745], ["O", "2i", 0.1191, 0.1119, 0.3507], ["O", "2i", 0.1665, 0.3271, 0.4161], ["O", "2i", 0.2226, 0.9128, 0.9805], ["Se", "2i", 0.2819, 0.3544, 0.0948]], "relaxed_in": "r²SCAN+rVV10", "starting_structure": "a measured one from the Crystallography Open Database"}, "values": {"refractive_index_at_long_wavelengths": 1.69, "electronic_permittivity": 2.87, "refractive_index_at_589_nm": 1.71, "refractive_index_at_589_nm_by_polarisation": {"at 29° from a": 1.63, "at 22° from b": 1.73, "at 43° from c": 1.78}, "birefringence_at_long_wavelengths": 0.137, "birefringence_at_589_nm": 0.148, "abbe_number": 45, "onset_of_direct_absorption_at_1_per_μm_eV": 5.57, "onset_above_band_gap_eV": 0.88, "onset_of_direct_absorption_at_10_per_μm_eV": 6.22, "direct_absorption_at_589_nm_per_μm": 0, "efficiency_of_an_ideal_solar_cell_0.5_μm_thick_by_direct_absorption_percent": 0.0}, "ground_state": {"method": "r²SCAN+rVV10", "program": "dft", "energy_above_hull_meV_per_atom": 180, "magnetic_order": "none"}, "notes_on_the_results": {"notes": ["Every transition is moved up by 1.06 eV, which makes the least direct gap 4.76 eV, as in HSE06. The band gap in HSE06 is 4.70 eV, and without phonons nothing is absorbed between the two.", "The transition across r²SCAN+rVV10's least direct gap, at the zone-boundary point k = (0.5, 0.5, 0.5), is forbidden or nearly so: its Kane energy 2|p|²/m is under 0.01 eV. The first transition at that point whose mean Kane energy is 1 eV or more lies 1.56 eV higher.", "Direct absorption that is under 1 per μm, but can still matter in a thick piece, begins at the least direct gap of 4.76 eV.", "Some polarisation reaches 1 per μm at 5.02 eV, and each has done so by 5.91 eV. But they don't all reach it at once until 6.12 eV.", "Up to 12 eV, the mean ε₂, smoothed by 0.1 eV, has peaks of 2.6 at 6.4 eV and 2.1 at 8.4 eV."]}, "run_times": {"this_property": ["HSE06 single point with band energies (56 atoms, 12 k-points, bands at 8 k-points): 26 s on 16 vCPUs (AMD EPYC).", "r²SCAN+rVV10 single point with independent-particle optics (56 atoms, 45 k-points, 214 bands, k·p interpolation between the k-points): 30 s on 16 vCPUs (AMD EPYC).", "r²SCAN+rVV10 single point with independent-particle optics (56 atoms, 45 k-points, 1 k-point for the optics, 82 empty bands): 40 s on 16 vCPUs (Intel Xeon).", "Together these used 26 vCPU-minutes."]}}